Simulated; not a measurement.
{"formula": "Pd12Au6Sn", "space_group": "R-3", "property": "plasma frequency and Fermi velocity", "method": {"name": "r²SCAN", "program": "The DFT code and BoltzTraP2 26.3.1", "known_error": "In our tests on 28 metals, its plasma frequencies missed the measured ones by 13% in the median and were mostly too high, most of all in the magnets Fe and FeSn, at 1.7 and 2.6 times the measured."}, "notes": ["BoltzTraP2 interpolated the bands from 8143 irreducible k-points. The sums over the Fermi surface are at 300 K, without spin–orbit coupling. The plasma frequency is Drude's, unscreened. All electrons are taken to have one mean free path λ, which isn't calculated. Correlations that make electrons heavier are left out."], "caution": "Some of these results are doubtful; see the notes after them.", "structure": {"cell": {"a": 12.295, "c": 6.931}, "sites": [["Pd", "18f", 0.0176, 0.1391, 0.6683], ["Pd", "18f", 0.072, 0.5617, 0.6663], ["Au", "18f", 0.0339, 0.2791, 0.3341], ["Sn", "3a", 0, 0, 0]], "relaxed_in": "r²SCAN", "starting_structure": "a calculated one from the Alexandria database"}, "values": {"plasma_frequency_eV": 3.89, "rms_fermi_velocity_1e5_m_per_s": 3.88, "resistivity_times_mean_free_path_1e-16_ohm_m2": 16.3, "lowest_plasma_frequency_eV": 3.4, "highest_plasma_frequency_eV": 4.73, "resistivity_times_mean_free_path_along_best_axis_1e-16_ohm_m2": 11.4, "resistivity_times_mean_free_path_along_worst_axis_1e-16_ohm_m2": 20.7}, "ground_state": {"method": "r²SCAN", "program": "dft", "energy_above_hull_meV_per_atom": 3, "magnetic_order": "none"}, "notes_on_the_results": {"notes": ["The plasma frequency is 3.40 eV in the ab plane and 4.73 along c, with a root mean square of 3.89. On their own k-mesh, these sums have 0.61 states per eV and atom at the Fermi level.", "The resistivity times λ is 20.7 × 10⁻¹⁶ Ω m² in the ab plane and 11.4 along c, with a harmonic mean of 16.3.", "These figures aren't quite converged: between the two densest k-meshes that were used, the lowest, the middle and the highest plasma frequency differ by 0.12, 0.12 and 0.13 eV, and their root mean square by 3%."]}, "run_times": {"this_property": ["r²SCAN single point with band energies, 31 runs (19 atoms, 175 k-points): from 25 s (bands at 50 k-points) to 2.9 min (bands at 320 k-points) on 16 vCPUs, summing to 46 min.", "BoltzTraP2, band interpolation and Boltzmann transport, 5 runs (19 atoms, 14 bands): from 5 s (50 irreducible k-points) to 51 s (2,754 irreducible k-points) on 4 vCPUs (AMD EPYC), summing to 97 s.", "BoltzTraP2, band interpolation and Boltzmann transport (19 atoms, 14 bands, 8,143 irreducible k-points): 4.4 min on 32 vCPUs (AMD EPYC).", "Together these used 15 vCPU-hours."]}}